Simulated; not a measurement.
{"formula": "YPt2Ge", "space_group": "Cmcm", "property": "Bader charges", "method": {"name": "r²SCAN, with Bader's analysis of the density", "program": "our DFT code", "known_error": "In our tests on over 100 crystals, our DFT code's and VASP's mean charges of an element differed by 0.01 e in the median, and by about 0.3 e at most, in perchlorates, where our DFT code's match a calculation with all the electrons."}, "notes": ["A Bader charge is not an oxidation state: in a salt it's usually smaller, and in an alloy it also counts how the atoms share the space.", "Our own script averages the atoms' charges, and gives any maximum of the density on a bond between two like atoms of a non-metal or metalloid to those atoms.", "Electrons between the atoms, as in an electride, count as an atom's unless the density has a maximum there.", "The values leave out spin–orbit coupling."], "caution": "The crystal's structure or ground state is in some doubt; see the notes after the results.", "values": {"mean_charges_e": {"Y": 1.81, "Pt": -1.02, "Ge": 0.23}, "mean_basin_volumes_Å3": {"Y": 13.9, "Pt": 22.1, "Ge": 14.0}}, "structure": {"cell": {"a": 3.918, "b": 10.278, "c": 7.16}, "sites": [["Y", "4c", 0, 0.0504, 0.25], ["Pt", "8f", 0, 0.3627, 0.051], ["Ge", "4c", 0, 0.7669, 0.25]], "relaxed_in": "r²SCAN", "starting_structure": "a calculated one from the Alexandria database"}, "ground_state": {"method": "r²SCAN", "program": "our DFT code", "energy_above_hull_meV_per_atom": 9, "magnetic_order": "none"}, "notes_on_the_results": {"notes": ["The remaining notes are on the crystal's structure and ground state.", "The crystal lies 9 meV per atom above another structure of this formula, one built by analogy with a form of YPd₂Ge, in space group Pnma."]}, "run_times": {"this_property": ["Our DFT code, r²SCAN single point with Bader charges (8 atoms, 600 k-points): 32 s on 4 vCPUs (AMD EPYC)."]}}